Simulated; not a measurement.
{"formula": "GdBe2B4O8(BO3)", "space_group": "Pna2_1", "property": "electric field gradients and quadrupole couplings", "method": {"name": "r²SCAN", "program": "dft", "known_error": "In our tests on 74 crystals, none a known magnet or with a U, 83 quadrupole couplings lay typically 10% from the measured ones, but small ones can be far off, and in four salts with nearly degenerate d orbitals Fe's Mössbauer splittings were mostly 1.6 to 3 times too large."}, "notes": ["The gradients are for atoms at rest. Vzz is the tensor's principal value of largest size. A coupling is the size of eQVzz/h, for the isotope's tabulated quadrupole moment Q (Stone, IAEA, INDC(NDS)-0833, 2021). A site's number counts its element's sites in the structure's order.", "Spin–orbit coupling is left out, which can move the gradients at and beside Gd. In our tests it moved some heavy elements' by next to nothing, and Bi's in Bi₂Se₃ by over half.", "The gradient at Gd is less sure than the known error says: in our tests on three metals, Gd's was 0.4 to 1.6 times the measured one.", "The gradients are those of the magnetic state, whose order, uneven filling of the orbitals or slight distortion can give a site a gradient or an asymmetry that the structure's symmetry forbids. Where it makes a site's atoms differ, the largest is given. An NQR line leaves out the hyperfine field of that order, which would split it.", "The remaining notes are on the crystal's structure and ground state.", "The gap in r²SCAN is typically 20 to 30% too narrow, by our tests.", "r²SCAN can choose the wrong magnetic order, or give one to a crystal that really has none."], "caution": "Some of these results are doubtful; see the notes after them.", "values": {"sites": {"Gd": {"Vzz_1e21_V_per_m2": -15.8, "asymmetry": 0.97, "isotope": "155Gd", "quadrupole_coupling_size_MHz": 484, "highest_NQR_line_MHz": 278}, "Be1": {"Vzz_1e21_V_per_m2": 0.094, "asymmetry": 0.45, "isotope": "9Be", "quadrupole_coupling_size_MHz": 0.121, "highest_NQR_line_MHz": 0.062}, "Be2": {"Vzz_1e21_V_per_m2": 0.11, "asymmetry": 0.51, "isotope": "9Be", "quadrupole_coupling_size_MHz": 0.141, "highest_NQR_line_MHz": 0.074}, "B1": {"Vzz_1e21_V_per_m2": 2.55, "asymmetry": 0.35, "Vzz_axis": "at 89° to its shortest bond (to O)", "isotope": "11B", "quadrupole_coupling_size_MHz": 2.5, "highest_NQR_line_MHz": 1.28}, "B2": {"Vzz_1e21_V_per_m2": -0.23, "asymmetry": 0.94, "Vzz_axis": "at 23° to its shortest bond (to O)", "isotope": "11B", "quadrupole_coupling_size_MHz": 0.222, "highest_NQR_line_MHz": 0.126}, "B3": {"Vzz_1e21_V_per_m2": 2.53, "asymmetry": 0.3, "Vzz_axis": "at 89° to its shortest bond (to O)", "isotope": "11B", "quadrupole_coupling_size_MHz": 2.48, "highest_NQR_line_MHz": 1.26}, "B4": {"Vzz_1e21_V_per_m2": 2.69, "asymmetry": 0.41, "Vzz_axis": "at 89° to its shortest bond (to O)", "isotope": "11B", "quadrupole_coupling_size_MHz": 2.64, "highest_NQR_line_MHz": 1.36}, "B5": {"Vzz_1e21_V_per_m2": 2.57, "asymmetry": 0.05, "Vzz_axis": "at 89° to its shortest bond (to O)", "isotope": "11B", "quadrupole_coupling_size_MHz": 2.52, "highest_NQR_line_MHz": 1.26}, "O1": {"Vzz_1e21_V_per_m2": 8.81, "asymmetry": 0.23, "isotope": "17O", "quadrupole_coupling_size_MHz": 5.45, "highest_NQR_line_MHz": 1.62}, "O2": {"Vzz_1e21_V_per_m2": 9.24, "asymmetry": 0.96, "isotope": "17O", "quadrupole_coupling_size_MHz": 5.72, "highest_NQR_line_MHz": 1.52}, "O3": {"Vzz_1e21_V_per_m2": -4.73, "asymmetry": 0.82, "isotope": "17O", "quadrupole_coupling_size_MHz": 2.93, "highest_NQR_line_MHz": 0.798}, "O4": {"Vzz_1e21_V_per_m2": 7.94, "asymmetry": 0.58, "isotope": "17O", "quadrupole_coupling_size_MHz": 4.92, "highest_NQR_line_MHz": 1.39}, "O5": {"Vzz_1e21_V_per_m2": 8.59, "asymmetry": 0.96, "isotope": "17O", "quadrupole_coupling_size_MHz": 5.32, "highest_NQR_line_MHz": 1.42}, "O6": {"Vzz_1e21_V_per_m2": -6.67, "asymmetry": 0.91, "isotope": "17O", "quadrupole_coupling_size_MHz": 4.13, "highest_NQR_line_MHz": 1.11}, "O7": {"Vzz_1e21_V_per_m2": 8.61, "asymmetry": 0.47, "isotope": "17O", "quadrupole_coupling_size_MHz": 5.33, "highest_NQR_line_MHz": 1.54}, "O8": {"Vzz_1e21_V_per_m2": 5.57, "asymmetry": 0.48, "isotope": "17O", "quadrupole_coupling_size_MHz": 3.45, "highest_NQR_line_MHz": 0.994}, "O9": {"Vzz_1e21_V_per_m2": 6.62, "asymmetry": 0.55, "isotope": "17O", "quadrupole_coupling_size_MHz": 4.1, "highest_NQR_line_MHz": 1.17}, "O10": {"Vzz_1e21_V_per_m2": 6.55, "asymmetry": 0.49, "isotope": "17O", "quadrupole_coupling_size_MHz": 4.05, "highest_NQR_line_MHz": 1.17}, "O11": {"Vzz_1e21_V_per_m2": 5.86, "asymmetry": 0.52, "isotope": "17O", "quadrupole_coupling_size_MHz": 3.63, "highest_NQR_line_MHz": 1.04}}}, "structure": {"cell": {"a": 25.759, "b": 4.342, "c": 6.7}, "sites": [["Gd", "4a", 0.0805, 0.139, 0.0011], ["Be", "4a", 0.2075, 0.3353, 0.139], ["Be", "4a", 0.2097, 0.8321, 0.9158], ["B", "4a", 0.0035, 0.4578, 0.412], ["B", "4a", 0.0577, 0.9686, 0.431], ["B", "4a", 0.1302, 0.8509, 0.6595], ["B", "4a", 0.1315, 0.6247, 0.3301], ["B", "4a", 0.2485, 0.8207, 0.2796], ["O", "4a", 0.0109, 0.7733, 0.4432], ["O", "4a", 0.0439, 0.272, 0.3513], ["O", "4a", 0.0456, 0.6355, 0.9443], ["O", "4a", 0.0838, 0.0019, 0.6232], ["O", "4a", 0.0934, 0.8384, 0.2831], ["O", "4a", 0.1474, 0.4211, 0.1913], ["O", "4a", 0.1513, 0.6472, 0.5229], ["O", "4a", 0.1512, 0.9095, 0.8408], ["O", "4a", 0.2173, 0.9701, 0.1439], ["O", "4a", 0.2209, 0.4709, 0.9143], ["O", "4a", 0.2483, 0.5064, 0.2803]], "relaxed_in": "r²SCAN", "starting_structure": "a measured one from the Crystallography Open Database"}, "ground_state": {"method": "r²SCAN", "program": "dft", "energy_above_hull_meV_per_atom": 0, "magnetic_order": "ferromagnetic", "kind_of_order_is_decided_in_this_method": false}, "notes_on_the_results": {"notes": ["By Löwdin's projections, B1's p orbital along the axis of Vzz holds 0.52 electrons, and the two across it 0.63 each on average; B4's p orbital along the axis of Vzz holds 0.49 electrons, and the two across it 0.62 each on average; B5's p orbital along the axis of Vzz holds 0.50 electrons, and the two across it 0.62 each on average. These counts move charge from anions to cations, so they compare only between sites with like neighbours, and to about 0.03 electron. So small an imbalance says little about the gradient.", "Where the asymmetry is near 1, Vzz's sign and axis say little.", "The remaining notes are on the crystal's structure and ground state.", "The magnetic order is undecided, since the lowest states are too close to rank with confidence."]}, "run_times": {"this_property": ["r²SCAN single point with electric field gradients (76 atoms, 48 k-points, spin-polarised): 5.6 min on 16 vCPUs (AMD EPYC).", "r²SCAN single point (76 atoms, 48 k-points, spin-polarised): 5.6 min on 16 vCPUs (AMD EPYC).", "Together these used 3.0 vCPU-hours."]}}